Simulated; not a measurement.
{"material": "amorphous Nb₀.₅Ti₀.₅O₁.₃₇N₀.₅₉ on GaN", "family": "amorphous insulators on GaN and silicon carbide", "design": {"channel": "GaN", "host": "Ti", "guest": "Nb", "share": 0.5, "nitrogen": 0.3}, "what": "one cell of amorphous Nb₀.₅Ti₀.₅O₁.₃₇N₀.₅₉", "formula": "Nb18Ti18N22O48", "method": "Quenched from the melt with the learned potential PET-MAD, which also gave the vibrations, and relaxed with its cell in r²SCAN (our DFT code). The gap with vibrations is from one snapshot, so its difference from the gap at rest is noisy. A gap is at Γ. It passes over one filled level for every 20 anions, and up to as many empty ones that are spread over fewer than ten atoms. The optical permittivity is from r²SCAN in VASP.", "check_against_measurements": {"summary": "Barriers for holes were compared with 18 photoemission values from three groups, mostly of simple oxides on GaN. A change of insulator within one group's values was 0.63 eV off, against 1.03 eV for predicting no change, but among the metal oxides alone it was hardly better than predicting no change. Barriers for electrons failed the same check (1.6 eV off, no better than no change), and oxynitrides, the interface's own dipole and the other properties are unchecked.", "properties": {"barrier for holes": {"bar": "missed, with an error in a change of 0.63 eV, where 0.5 was allowed and predicting no change gives 1.03", "least_change_taken_as_resolved": "0.65 eV"}}, "failed": {"barrier for electrons": "an error in a change of 1.63 eV, against a bar of 0.50 and 1.60 for predicting no change"}}, "known_limit": "Against 12 measured cases on GaN and SiC, ten of this method's conduction edges were within about 0.8 eV, as often high as low. MgO's was about 3 eV too low, and that of an oxide of Al and Ti 1.5 eV too high. So a change in the barrier for electrons between insulators was no better than predicting none.", "caveats": ["By our own rule, a cell is partly crystallised if its cations' strongest Bragg peak is over half a perfect crystal's. Glassy ones have 0.15 to 0.4 of it, and some lie between.", "The hybrid's gaps of these glasses can miss those of real films by about 2 eV either way. Silica's is 9.9 eV against a measured 8.9 (Afanas'ev and Stesmans, 2000), and MgO's barriers on GaN are 2.3 eV for holes and 0.1 for electrons, against a measured 1.2 and 2.8 (Supardan and colleagues, 2019)."], "quench_ps": 14.4, "partly_crystallised": false, "density_g_cm3": 4.144, "optical_permittivity_zz": 6.41, "gap_ev": {"r2scan": 2.369, "hse06": 3.215, "dielectric_dependent_pbe0": 3.241, "dielectric_dependent_pbe0_with_vibrations": 3.035}, "cations": {"Nb": {"anions_around": 5.889, "median_bond_angstrom": 2.008}, "Ti": {"anions_around": 5.5, "median_bond_angstrom": 1.962}}, "largest_force_left_ev_angstrom": 0.031, "structure_from_learned_potential": {"lattice_angstrom": [[11.415, 0.0, 0.0], [0.0, 11.415, 0.0], [0.0, 0.0, 11.415]], "sites_fractional": [["O", 0.9368, 0.8202, 0.2402], ["O", 0.6056, 0.6943, 0.4893], ["O", 0.5941, 0.1518, 0.2277], ["O", 0.7633, 0.4002, 0.8487], ["N", 0.984, 0.6045, 0.6208], ["N", 0.5879, 0.4583, 0.3643], ["Ti", 0.8382, 0.9142, 0.1485], ["Ti", 0.1402, 0.0754, 0.381], ["Ti", 0.8376, 0.6803, 0.9792], ["O", 0.331, 0.8477, 0.8655], ["Ti", 0.5365, 0.2131, 0.6608], ["O", 0.4763, 0.8242, 0.1717], ["N", 0.1646, 0.2372, 0.4575], ["Ti", 0.9437, 0.3673, 0.9016], ["Ti", 0.6462, 0.4756, 0.9385], ["O", 0.6007, 0.5344, 0.0991], ["Nb", 0.9838, 0.8579, 0.4363], ["O", 0.0229, 0.4333, 0.4506], ["N", 0.2263, 0.3681, 0.1813], ["O", 0.0689, 0.5385, 0.2314], ["Nb", 0.435, 0.9625, 0.4756], ["Nb", 0.3429, 0.6849, 0.8444], ["Nb", 0.7117, 0.2334, 0.1064], ["O", 0.6178, 0.2349, 0.4923], ["N", 0.6925, 0.9011, 0.2167], ["N", 0.0623, 0.2585, 0.9995], ["Nb", 0.856, 0.3738, 0.3808], ["O", 0.8219, 0.8399, 0.0105], ["O", 0.6172, 0.6732, 0.2651], ["N", 0.3888, 0.9984, 0.2967], ["Nb", 0.9178, 0.7362, 0.6842], ["O", 0.3711, 0.8059, 0.424], ["O", 0.4956, 0.0071, 0.0411], ["N", 0.4085, 0.3212, 0.6634], ["Ti", 0.5861, 0.2765, 0.354], ["N", 0.1155, 0.4296, 0.8654], ["Nb", 0.2421, 0.3677, 0.7693], ["N", 0.1267, 0.1595, 0.2414], ["O", 0.8149, 0.6237, 0.1368], ["Nb", 0.039, 0.3124, 0.5869], ["N", 0.9426, 0.3323, 0.7228], ["N", 0.5848, 0.9596, 0.4023], ["O", 0.7433, 0.7461, 0.6869], ["Ti", 0.5448, 0.9933, 0.2244], ["Ti", 0.294, 0.1975, 0.5558], ["Nb", 0.1297, 0.3396, 0.3174], ["Nb", 0.074, 0.5972, 0.9368], ["N", 0.4688, 0.677, 0.7244], ["O", 0.7055, 0.6295, 0.9142], ["N", 0.4919, 0.8645, 0.6081], ["Ti", 0.4154, 0.7068, 0.557], ["O", 0.9509, 0.7186, 0.8487], ["Nb", 0.1166, 0.5885, 0.5173], ["Ti", 0.2271, 0.5385, 0.2059], ["O", 0.9065, 0.2568, 0.4931], ["O", 0.2998, 0.3007, 0.9101], ["O", 0.7078, 0.096, 0.9956], ["O", 0.3068, 0.6913, 0.2197], ["N", 0.42, 0.6837, 0.9974], ["O", 0.25, 0.6708, 0.5726], ["O", 0.6961, 0.2372, 0.6956], ["O", 0.0472, 0.6911, 0.3964], ["Ti", 0.9572, 0.6538, 0.2241], ["Nb", 0.6755, 0.8192, 0.3715], ["O", 0.6144, 0.3259, 0.0296], ["O", 0.4123, 0.291, 0.3968], ["O", 0.2665, 0.0453, 0.4989], ["O", 0.155, 0.4382, 0.6206], ["O", 0.9966, 0.0289, 0.4238], ["O", 0.5155, 0.1414, 0.8117], ["Nb", 0.4742, 0.6535, 0.1525], ["Ti", 0.6978, 0.5336, 0.2341], ["N", 0.7348, 0.329, 0.2635], ["O", 0.8394, 0.5426, 0.3267], ["O", 0.8839, 0.0732, 0.1516], ["O", 0.1822, 0.2245, 0.6785], ["O", 0.274, 0.8972, 0.0954], ["O", 0.6286, 0.4735, 0.6646], ["Ti", 0.4694, 0.4827, 0.6994], ["O", 0.5522, 0.8585, 0.8912], ["N", 0.8185, 0.8303, 0.4436], ["Nb", 0.5987, 0.0306, 0.8946], ["N", 0.4482, 0.5369, 0.5321], ["Ti", 0.6304, 0.5349, 0.5068], ["O", 0.5187, 0.4679, 0.8606], ["O", 0.4482, 0.1064, 0.579], ["O", 0.0204, 0.6875, 0.0719], ["O", 0.1772, 0.6769, 0.8303], ["O", 0.4097, 0.5099, 0.2242], ["Ti", 0.7765, 0.367, 0.6875], ["Nb", 0.5983, 0.8152, 0.7276], ["Ti", 0.1914, 0.3591, 0.0134], ["Nb", 0.3995, 0.4541, 0.3879], ["O", 0.7791, 0.4447, 0.5263], ["Nb", 0.2951, 0.8655, 0.2564], ["N", 0.2338, 0.4925, 0.3862], ["O", 0.8503, 0.289, 0.0419], ["O", 0.6718, 0.9687, 0.7566], ["N", 0.0063, 0.848, 0.5981], ["O", 0.2047, 0.5392, 0.0366], ["O", 0.155, 0.9055, 0.3323], ["Nb", 0.9967, 0.1984, 0.1421], ["O", 0.3203, 0.5153, 0.7745], ["Ti", 0.4095, 0.8678, 0.0086], ["N", 0.9249, 0.5173, 0.9517], ["N", 0.9696, 0.3246, 0.2553]]}, "structure_after_r2scan": {"lattice_angstrom": [[11.642, 0.27, -0.28], [0.27, 11.079, 0.136], [-0.28, 0.136, 11.23]], "sites_fractional": [["O", 0.9164, 0.8222, 0.2427], ["O", 0.6407, 0.6806, 0.4732], ["O", 0.6014, 0.1549, 0.2251], ["O", 0.763, 0.3989, 0.8361], ["N", 0.9571, 0.5873, 0.6153], ["N", 0.5895, 0.4619, 0.3571], ["Ti", 0.8191, 0.9267, 0.1369], ["Ti", 0.1476, 0.0718, 0.4027], ["Ti", 0.8305, 0.685, 0.9599], ["O", 0.3151, 0.8679, 0.8507], ["Ti", 0.5625, 0.2254, 0.6465], ["O", 0.4648, 0.835, 0.1664], ["N", 0.1783, 0.2437, 0.4732], ["Ti", 0.9509, 0.3621, 0.9041], ["Ti", 0.6523, 0.4769, 0.9322], ["O", 0.5928, 0.5363, 0.0911], ["Nb", 0.986, 0.8555, 0.4277], ["O", 0.0262, 0.441, 0.4527], ["N", 0.2346, 0.3763, 0.1985], ["O", 0.065, 0.5308, 0.2278], ["Nb", 0.4417, 0.9681, 0.4781], ["Nb", 0.327, 0.7007, 0.8323], ["Nb", 0.7273, 0.2272, 0.1102], ["O", 0.6311, 0.2185, 0.4857], ["N", 0.6875, 0.9024, 0.2129], ["N", 0.0682, 0.2569, 0.0133], ["Nb", 0.8658, 0.3781, 0.3806], ["O", 0.8105, 0.8441, 0.001], ["O", 0.6172, 0.6813, 0.2523], ["N", 0.3914, 0.0136, 0.2989], ["Nb", 0.9059, 0.7351, 0.6548], ["O", 0.3687, 0.813, 0.4232], ["O", 0.4904, 0.0208, 0.039], ["N", 0.3848, 0.323, 0.6635], ["Ti", 0.5936, 0.2774, 0.3465], ["N", 0.1151, 0.431, 0.8743], ["Nb", 0.2471, 0.3672, 0.7841], ["N", 0.1342, 0.1616, 0.2581], ["O", 0.8104, 0.6146, 0.1212], ["Nb", 0.0475, 0.3172, 0.5977], ["N", 0.9476, 0.32, 0.7303], ["N", 0.5885, 0.9423, 0.4032], ["O", 0.7329, 0.7329, 0.6817], ["Ti", 0.5428, 0.9985, 0.2211], ["Ti", 0.2932, 0.1878, 0.5863], ["Nb", 0.1335, 0.3498, 0.3246], ["Nb", 0.065, 0.6015, 0.9277], ["N", 0.4616, 0.6734, 0.7306], ["O", 0.6915, 0.6414, 0.8981], ["N", 0.4998, 0.8596, 0.6097], ["Ti", 0.3985, 0.7114, 0.5626], ["O", 0.9352, 0.7226, 0.8312], ["Nb", 0.103, 0.6098, 0.5307], ["Ti", 0.2194, 0.5566, 0.2075], ["O", 0.9239, 0.2555, 0.4982], ["O", 0.3026, 0.2964, 0.9314], ["O", 0.7135, 0.0734, 0.0179], ["O", 0.2983, 0.7073, 0.2146], ["N", 0.4034, 0.6942, 0.9909], ["O", 0.251, 0.6767, 0.5929], ["O", 0.7166, 0.2011, 0.6952], ["O", 0.043, 0.6846, 0.3796], ["Ti", 0.9485, 0.6502, 0.215], ["Nb", 0.6918, 0.8134, 0.3745], ["O", 0.6293, 0.3203, 0.0197], ["O", 0.4315, 0.2951, 0.378], ["O", 0.2698, 0.0302, 0.5234], ["O", 0.1488, 0.4499, 0.6348], ["O", 0.0089, 0.0263, 0.4465], ["O", 0.532, 0.1476, 0.8012], ["Nb", 0.468, 0.6597, 0.1459], ["Ti", 0.6977, 0.5373, 0.2255], ["N", 0.7424, 0.3343, 0.2614], ["O", 0.8385, 0.5504, 0.3264], ["O", 0.8828, 0.0794, 0.1709], ["O", 0.179, 0.221, 0.701], ["O", 0.2679, 0.9262, 0.0868], ["O", 0.6004, 0.3994, 0.6448], ["Ti", 0.4549, 0.475, 0.6942], ["O", 0.534, 0.8667, 0.8932], ["N", 0.8346, 0.8274, 0.475], ["Nb", 0.6029, 0.0274, 0.8975], ["N", 0.4524, 0.5476, 0.5274], ["Ti", 0.628, 0.5202, 0.5032], ["O", 0.5306, 0.4647, 0.8476], ["O", 0.4561, 0.1184, 0.5698], ["O", 0.0073, 0.6921, 0.0661], ["O", 0.1638, 0.6833, 0.8245], ["O", 0.402, 0.5193, 0.2195], ["Ti", 0.7845, 0.3424, 0.6863], ["Nb", 0.5975, 0.7963, 0.7404], ["Ti", 0.1929, 0.3576, 0.0288], ["Nb", 0.3962, 0.4592, 0.3835], ["O", 0.7766, 0.435, 0.5329], ["Nb", 0.2954, 0.884, 0.2502], ["N", 0.2354, 0.5037, 0.3959], ["O", 0.8564, 0.2847, 0.0388], ["O", 0.6809, 0.9473, 0.778], ["N", 0.0468, 0.7915, 0.5785], ["O", 0.1982, 0.5463, 0.0412], ["O", 0.1564, 0.9111, 0.3272], ["Nb", 0.0018, 0.1958, 0.1545], ["O", 0.3214, 0.5144, 0.7901], ["Ti", 0.3969, 0.888, 0.9993], ["N", 0.9208, 0.5204, 0.9408], ["N", 0.972, 0.3295, 0.2573]]}, "run_times": ["r²SCAN and HSE06 on the channel's crystal in our DFT code (4 atoms): 11 s on 16 vCPUs (Intel Xeon).", "melt, quench and vibrations of the glass with PET-MAD, 6 runs (106 atoms): 2,206 to 2,935 s each on 4 vCPUs (AMD EPYC).", "r²SCAN relaxation of the glass in our DFT code, with no result: 943 s on 16 vCPUs (Intel Xeon).", "r²SCAN relaxation of the glass in our DFT code, 5 runs (106 atoms): 494 to 1,170 s each on 16 vCPUs (Intel Xeon).", "levels of the glass in our DFT code, once with HSE06 and twice with dielectric-dependent PBE0, 5 runs (106 atoms): 465 to 590 s each on 16 vCPUs (Intel Xeon).", "melt and quench of the insulator on the channel with PET-MAD, 10 runs (288 atoms): 866 to 2,618 s each on 16 vCPUs (AMD EPYC, Intel Xeon).", "r²SCAN relaxation of the stack in our DFT code, 10 runs (378 atoms): 513 to 1,168 s each on 16 vCPUs (Intel Xeon)."]}